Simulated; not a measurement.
{"formula": "Zn2MnV3O8", "space_group": "C2/m", "property": "dielectric response", "method": {"name": "r²SCAN+U (U = 1.7 eV on Mn and 1 eV on V) finite displacements for the vibrations and the Born charges, by forces and Berry phases, and HSE06 perturbation theory for the electronic permittivity, at 0 K, in its magnetic order", "program": "dft", "known_error": "In our tests of this method on magnetic insulators in which HSE06 gave a value, most of them with a U, the electronic permittivity was typically 5% from the measured one (12 crystals, whose mean errors reached 10%), and the static one typically 7% (15, many measured at room temperature, whose mean errors reached 21%)."}, "notes": ["Perturbation theory here doesn't take r²SCAN with spin, so the electronic permittivity is HSE06's, on the same structure.", "The indices and the reflectance, at normal incidence, hold well below the gap and above the vibrations, and the polarisability is by Clausius and Mossotti's relation. A single permittivity is a mean over directions, and the single index and the reflectance follow from the mean electronic permittivity. The principal indices are listed lowest first, and the birefringence is their spread.", "Tensors have x along a and y in the plane of a and b, and a Born tensor is that of the atom at its site's listed position, with a row for each direction of the field. An element's sites are numbered in the structure's order.", "The listed frequencies are harmonic, at Γ and transverse, with each degenerate set given once, and a negative one is imaginary. Stability away from Γ wasn't calculated.", "The remaining notes are on the crystal's structure and ground state.", "In our tests on oxides, the gap in r²SCAN with a U missed measured ones by 0.5 eV on average, and was about as often too wide as too narrow.", "r²SCAN+U can choose the wrong magnetic order, or give one to a crystal that really has none."], "caution": "Some of these results are doubtful; see the notes after them.", "values": {"static_permittivity": null, "electronic_permittivity": 4.65, "ionic_permittivity": null, "refractive_index": 2.16, "principal_refractive_indices": [2.085, 2.183, 2.202], "birefringence": 0.116, "reflectance_below_the_gap": 0.134, "electronic_polarisability_Å3_per_formula_unit": 19.6, "static_permittivity_tensor": null, "electronic_permittivity_tensor": [[4.43, 0, -0.16], [0, 4.85, 0], [-0.16, 0, 4.68]], "born_charges_e": [{"site": "Zn", "mean": 2.32, "tensor": [[2.27, 0, 0.01], [0, 2.41, 0], [-0.15, 0, 2.27]]}, {"site": "Mn", "mean": 3.06, "tensor": [[2.17, 0, -0.51], [0, 2.73, 0], [-0.87, 0, 4.26]]}, {"site": "V1", "mean": 3.35, "tensor": [[4.65, 0, -0.08], [0, 2.41, 0], [-0.47, 0, 3.0]]}, {"site": "V2", "mean": 3.1, "tensor": [[2.59, 0.26, 0.02], [-0.15, 4.14, 0.56], [-0.08, 0.52, 2.57]]}, {"site": "O1", "mean": -2.22, "tensor": [[-2.21, 0, -0.02], [0, -2.35, 0], [-0.1, 0, -2.09]]}, {"site": "O2", "mean": -2.22, "tensor": [[-1.94, 0, 0.3], [0, -2.62, 0], [0.47, 0, -2.09]]}, {"site": "O3", "mean": -2.09, "tensor": [[-2.06, -0.01, -0.01], [0.13, -2.07, -0.14], [0.27, -0.14, -2.15]]}], "infrared_active_frequencies_cm-1": [159, 170, 173, 183, 184, 189, 256, 272, 308, 340, 349, 357, 407, 417, 426, 450, 451, 464, 488, 493, 587, 588, 591, 647], "permittivity_that_each_adds": null, "other_optical_frequencies_cm-1": [-451, 176, 176, 182, 272, 316, 389, 403, 452, 457, 483, 557, 557, 599, 673], "highest_polar_longitudinal_frequency_cm-1": 718}, "structure": {"cell": {"a": 10.347, "b": 5.896, "c": 5.89, "beta": 123.73}, "sites": [["Zn", "4i", 0.3786, 0, 0.123], ["Mn", "2a", 0, 0, 0], ["V", "2c", 0, 0, 0.5], ["V", "4f", 0.25, 0.25, 0.5], ["O", "4i", 0.2329, 0, 0.7216], ["O", "4i", 0.2565, 0, 0.284], ["O", "8j", 0.013, 0.2276, 0.253]], "relaxed_in": "r²SCAN+U (U = 1.7 eV on Mn and 1 eV on V)", "starting_structure": "a guess, made by putting other elements into another crystal's structure, and relaxing or resizing it with learned potentials"}, "ground_state": {"method": "r²SCAN+U", "program": "dft", "energy_above_hull_meV_per_atom": 11, "magnetic_order": "ferrimagnetic"}, "notes_on_the_results": {"notes": ["The static permittivity is too unsure to count as a result. A vibration at Γ is imaginary, at 451i cm⁻¹, so in r²SCAN+U the crystal would distort, unless zero-point motion or heat holds it. The ions' response holds only at a minimum. Moving the atoms along the vibration at 451i cm⁻¹ would lower the space group to P-1. As calculated, the static permittivity would be 12.4 along b, and from 10.3 to 10.7 in the plane of a and c, with a mean of 11.1.", "The lowest optical vibration's kinetic energy is 99% O, and the highest one's 100% O.", "By site, the lowest vibration's kinetic energy is 94% O3.", "Where the gap without exact exchange is narrow or closed, as it is here, HSE06's electronic permittivity can be far off.", "The structure's symmetry forbids piezoelectricity.", "For comparison, the crystal was relaxed again and calculated wholly in PBEsol, with a U of 3.9 eV on Mn and 2.4 eV on V. Its volume there is 0.6% smaller. Its gap on the k-mesh is then 0.35 eV. That gives a mean electronic permittivity of 8.04 and no firm static one, with the lowest vibration at 276i cm⁻¹. That relaxation, and any run in PBEsol with phonons or Berry phases, count in this record's times, but not in its values."]}, "run_times": {"this_property": ["r²SCAN+U finite-difference Γ-point phonons with their ground state (14 atoms, 245 k-points, spin-polarised): 17 min on 16 vCPUs (Intel Xeon).", "r²SCAN+U single point with Berry-phase polarisation, 26 runs (14 atoms, 7×7×7 k-mesh, spin-polarised): 20 s to 2.6 min each on 16 vCPUs, summing to 30 min.", "HSE06 single point (14 atoms, 48 k-points, spin-polarised): 3.4 min on 16 vCPUs (Intel Xeon).", "HSE06 DFPT permittivity and Born charges with their ground state (14 atoms, 48 k-points, further k-points of its own for the field's response, spin-polarised): 6.0 min on 32 vCPUs (Intel Xeon).", "PBEsol+U single point, 4 runs (14 atoms, spin-polarised): from 11 s (48 k-points, light settings) to 22 s (4×4×4 k-mesh) on 4 vCPUs (Intel Xeon), summing to 63 s.", "PBEsol+U single point, 2 runs (14 atoms, spin-polarised): 8 s (280 k-points) and 9 s (384 k-points) on 16 vCPUs (AMD EPYC).", "PBEsol+U search for the lowest filling of the orbitals, 2 runs (14 atoms, 16 k-points, spin-polarised, light settings): 9 to 61 s each on 4 vCPUs (Intel Xeon).", "PBEsol+U relaxation (14 atoms, 5×5×5 k-mesh, spin-polarised, 6 steps): 40 s on 16 vCPUs (Intel Xeon).", "PBEsol+U single point with band energies, 3 runs (14 atoms, 280 k-points, spin-polarised): from 8 s (bands at 53 k-points) to 41 s (bands at 241 k-points) on 16 vCPUs, summing to 70 s.", "PBEsol+U DFPT Γ-point phonons, permittivity and Born charges with their ground state (14 atoms, 280 k-points, 1,024-point k-mesh for the field's response in a reduced basis, spin-polarised): 23 min on 32 vCPUs (Intel Xeon).", "Together these used 30 vCPU-hours."]}}